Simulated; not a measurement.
{"formula": "MgSb4Te7", "space_group": "P-3m1", "property": "a calculation that gave no result", "of": {"calculation": "an absorption spectrum with spin–orbit coupling", "settings": {"gap": "HSE06", "wavelength": 589, "thickness": 500}}, "method": {"name": "an absorption spectrum with spin–orbit coupling, for the crystal as relaxed in r²SCAN+rVV10", "program": "dft"}, "notes": ["The remaining notes are on the crystal's structure and ground state.", "The ground state's two gaps alone don't show whether spin–orbit coupling has inverted the bands.", "Without spin–orbit coupling, a narrow gap in r²SCAN+rVV10 of a compound of Sb, Te, Hg or Tl can be too wide as well as too narrow.", "With spin–orbit coupling a gap in r²SCAN+rVV10 is usually too narrow, unless the bands are inverted, so it needn't be nearer the real one than the gap without."], "structure": {"cell": {"a": 4.283, "c": 24.042}, "sites": [["Mg", "1a", 0, 0, 0], ["Sb", "2d", "1/3", "2/3", 0.1529], ["Sb", "2d", "1/3", "2/3", 0.4178], ["Te", "1b", 0, 0, 0.5], ["Te", "2c", 0, 0, 0.2222], ["Te", "2d", "1/3", "2/3", 0.6527], ["Te", "2d", "1/3", "2/3", 0.9318]], "relaxed_in": "r²SCAN+rVV10", "starting_structure": "a calculated one, made by putting other elements into a structure from the Materials Project or the Crystallography Open Database and relaxing it with the learned potential PET-OMat"}, "ground_state": {"method": "r²SCAN+rVV10", "program": "dft", "energy_above_hull_meV_per_atom": 5, "magnetic_order": "none"}, "notes_on_the_results": {"notes": ["With spin–orbit coupling r²SCAN's bands have no gap, against 0.45 eV without it, and a metal's spectrum with the coupling hasn't been set up here."]}, "run_times": {"this_calculation": ["r²SCAN single point, 2 runs (12 atoms): 8 s (27 k-points) and 19 s (144 k-points) on 4 vCPUs (AMD EPYC).", "r²SCAN single point with band energies (12 atoms, 144 k-points, bands at 71 k-points): 14 s on 16 vCPUs (AMD EPYC).", "r²SCAN single point with band energies (12 atoms, 144 k-points, bands at 14 k-points): 18 s on 4 vCPUs (AMD EPYC).", "r²SCAN+SOC single point with band energies (12 atoms, 98 k-points, with a search for the band edges over many further k-points): 26 s on 16 vCPUs (AMD EPYC).", "Together these used 14 vCPU-minutes."]}}